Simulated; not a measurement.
{"material": "amorphous Sn₈₀Ge₂₀ oxide", "nominal_atomic_percent": {"Ge": 6.67, "O": 66.67, "Sn": 26.67}, "how_its_cells_were_made": "The learned potential PET-MAD-S 1.6 cooled 6 melts of about 102 atoms (starting temperature 3300 to 3800 K) at 72 to 84 K/ps, with its pressure corrected to DFT's, to 45% of their starting temperature, and then to 300 K in a few ps. VASP, in r²SCAN+rVV10 without spin, then relaxed each glass's atoms and volume at 0 K. Springs kept the hot anions from pairing. So fast a quench leaves more disorder than a real glass has, and the composition may really crystallise or unmix.", "cell": "Number 6 of 6. One cell's values scatter about the glass's.", "atoms_in_the_cell": {"Ge": 7, "O": 68, "Sn": 27}, "structure": {"method": "A learned potential's quench, last relaxed in r²SCAN+rVV10 by our DFT code.", "cubic_cell_side_angstrom": 10.797, "positions_angstrom": {"Ge": [[10.05, 0.06, 5.31], [4.63, 0.94, 10.26], [3.23, 9.65, 1.53], [6.76, 5.46, 8.94], [7.61, 2.63, 9.31], [1.43, 0.77, 7.39], [6.57, 9.06, 9.76]], "O": [[1.31, 5.34, 3.23], [9.93, 7.12, 1.9], [6.17, 10.58, 10.57], [3.96, 4.04, 0.87], [8.03, 10.49, 2.2], [2.29, 8.54, 9.47], [2.28, 10.13, 6.74], [5.97, 6.48, 4.94], [7.11, 3.2, 1.99], [4.87, 3.71, 3.35], [9.7, 4.34, 1.5], [3.33, 10.79, 2.83], [4.95, 8.39, 9.35], [5.77, 2.16, 9.4], [8.41, 6.27, 9.07], [1.22, 4.15, 8.48], [8.08, 1.49, 8.01], [2.48, 2.11, 6.87], [0.89, 0.49, 8.98], [5.96, 6.27, 7.57], [9.38, 1.9, 2.28], [4.01, 4.03, 8.27], [10.64, 6.19, 10.35], [8.53, 0.98, 5.1], [2.48, 6.94, 6.5], [2.46, 6.16, 1.09], [1.19, 3.76, 0.56], [8.43, 7.39, 5.93], [2.79, 5.9, 9.26], [0.44, 0.65, 4.02], [0.46, 0.87, 0.78], [10.31, 9.74, 6.63], [7.0, 9.68, 5.86], [7.4, 8.19, 3.27], [5.05, 1.63, 1.16], [1.59, 9.12, 1.29], [4.52, 8.75, 6.46], [9.94, 9.51, 0.7], [7.45, 3.68, 4.79], [9.39, 4.03, 6.91], [10.53, 6.4, 7.33], [3.24, 2.01, 9.68], [0.06, 7.05, 4.8], [4.0, 0.96, 5.12], [7.13, 3.94, 8.02], [7.28, 4.22, 10.34], [3.72, 4.53, 5.64], [2.28, 8.73, 4.05], [7.43, 8.75, 8.22], [7.36, 8.11, 0.19], [8.26, 1.65, 10.72], [9.61, 9.57, 3.96], [2.47, 2.75, 3.34], [4.35, 8.22, 1.38], [10.23, 3.41, 4.41], [4.47, 0.24, 8.39], [3.75, 6.34, 3.51], [5.45, 5.89, 10.27], [1.26, 4.47, 5.77], [10.18, 8.65, 9.24], [6.37, 5.87, 2.21], [5.18, 9.19, 3.82], [0.14, 1.42, 6.34], [9.57, 3.28, 9.52], [5.77, 2.62, 6.24], [6.23, 1.04, 3.38], [8.9, 5.57, 3.99], [3.43, 10.51, 0.02]], "Sn": [[10.13, 4.99, 8.7], [10.21, 2.59, 0.49], [0.83, 9.87, 10.35], [10.14, 10.77, 2.29], [9.26, 7.67, 0.0], [3.12, 4.63, 2.63], [7.13, 10.15, 4.01], [8.7, 3.7, 3.14], [9.17, 7.53, 3.78], [5.51, 7.36, 3.1], [5.93, 4.47, 0.95], [3.54, 9.27, 8.11], [0.49, 5.63, 1.36], [7.93, 2.57, 6.4], [3.59, 9.86, 4.92], [9.45, 8.17, 7.47], [4.44, 2.18, 7.67], [2.69, 3.91, 9.96], [1.19, 2.58, 4.91], [2.06, 6.87, 4.58], [3.7, 7.11, 10.5], [10.17, 5.24, 5.56], [6.43, 7.85, 6.45], [7.04, 1.21, 1.43], [4.33, 1.7, 3.26], [5.6, 4.47, 5.18], [2.63, 5.12, 7.24]]}}, "density": {"method": "The volume that VASP's r²SCAN+rVV10 gave after the learned potential's quench.", "known_error": "It was 4% from the measured density (root mean square) in 45 oxide glasses and dense films.", "g_per_cm3": 6.33}, "thermal_conductivity": {"method": "Calculated by the harmonic theory of Allen and Feldman, in r²SCAN+rVV10 without spin, by our plane-wave PAW DFT code. That relaxed the cell's atoms again at its volume, to 0.003 eV/Å, and found its force constants by perturbation theory, at 500 eV and Γ. They were interpolated to 4×4×4 wavevectors, with the long-ranged forces of the Born charges. A mode's diffusivity sums its couplings to the others by the heat flux, and we gave that sum's delta function a Gaussian's standard deviation of 1.1 meV, which is four spacings of the lower half of the modes. The modes have Bose–Einstein statistics, and the structure is frozen at every temperature. Anharmonicity, the long free paths of sound waves, any electrons' heat and a film's interfaces are left out.", "known_error": "It usually reads low, and it failed its check on films. For about 55 bulk oxide glasses at room temperature, it gave a median 0.8 of the measured value, and 0.65 to 1.1 for eight in ten. About a quarter of those were measured as diffusivities, which we multiplied by our own heat capacities. For 19 oxide and nitride films the median was 0.8 too, but that range was 0.5 to 1.6, and it predicted the changes between one laboratory's films no better than assuming none. In–Zn and In–Ga–Zn oxides read 0.45 to 0.75, and no oxide of Hf or Zr could be checked. Other temperatures are nearly unchecked, and the cold values can be much lower still, as Si₃N₄'s was at 100 K.", "at_300_k_w_per_m_k": 0.776, "along_x_y_and_z_at_300_k_w_per_m_k": [0.728, 0.781, 0.818], "by_temperature_w_per_m_k": {"100 K": 0.404, "150 K": 0.549, "200 K": 0.651, "250 K": 0.724, "300 K": 0.776, "400 K": 0.84, "500 K": 0.876, "600 K": 0.897}}, "dielectric_response": {"method": "Perturbation theory in r²SCAN+rVV10 by our DFT code, on a shifted 2×2×2 mesh, with the ions' part from the harmonic modes at Γ. One soft mode can dominate that part in a cell.", "known_error": "These weren't themselves checked against measurements. In 356 oxide cells both constants were a median 2% above those of a method in VASP, whose static constant erred by about 25% against measured oxides. That one was 1.6 to 1.8 times too high for five of nine films with much La or Zr, and only 0.4 to 0.6 of the four highest measured constants, those of Nb₂O₅, SrTa₂O₆, LaLuO₃ and a bismuth borate.", "electronic_dielectric_constant": 4.22, "static_dielectric_constant": 14.8, "mean_born_charges_e": {"Ge": 3.73, "O": -2.04, "Sn": 4.17}}, "run_times": ["r²SCAN+rVV10 relaxation, perturbation theory with a field and Allen–Feldman sums in our DFT code (102 atoms): 630 s on 16 vCPUs (AMD EPYC)."]}